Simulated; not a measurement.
{"series": "Films of Ca2MgPd2 (space group Immm) with diffuse faces", "what_changes": "the face and the current's direction", "about": "These values are gathered from the members' own records, and the series may have further members that aren't given here. A pair of members is compared in the methods that have both. The methods disagree on it if two put it in opposite orders, each by more than any stated margin, and it's otherwise too close to tell if one is within that margin. Signs are counted likewise. A percentage is null where the mean size is within the margin. Agreement between methods doesn't show that they're right.", "quantities": [{"quantity": "the resistivity at 10 nm and 295 K, in µΩ cm", "methods_and_checks": ["Plane-wave PAW DFT, on perfect crystals, each at its functional's own 0 K lattice. Each film or square line is a flawless single crystal at 295 K, with the bulk's bands, and with walls that are assumed to scatter every electron diffusely. Grain boundaries, liners, surface states and confinement are left out, so the narrowest widths only show that model's limit. It's solved in the relaxation-time approximation, in which each state takes the transport time of the nearest patch of the Fermi surface in the bulk's full Boltzmann solution for scattering by phonons. A mean is over 192 evenly spread orientations, as for long grains in series. This model passed its lab check on elemental metals' films. With diffuse faces the main method differed from 16 measured rises in resistivity of thin single-crystal films, of 6 elemental metals and nearly all from one laboratory, by 39% on average (12 too low), where our limit for passing is 50%, and gave about half of the one magnet's. It differed from 12 less certain values by a factor of 1.5 on average. An earlier study of this model missed a stricter limit on more films. Lines are unchecked. No compound has a firm check. The indices count a conventional cell whose a, b and c are 4.31, 5.91 and 8.89 Å."], "members": [{"member": "(001), with the current along [100]", "r²SCAN": 9.16, "PBEsol": 8.79, "RPBE": 9.05, "r²SCAN with spin–orbit coupling": 9.31}, {"member": "(001), with the current at right angles to [100]", "r²SCAN": 11.3, "PBEsol": 10.7, "RPBE": 10.9, "r²SCAN with spin–orbit coupling": 11.6}, {"member": "(100), with the current along [010]", "r²SCAN": 12.7, "PBEsol": 12.2, "RPBE": 12.4, "r²SCAN with spin–orbit coupling": 12.7}, {"member": "(100), with the current at right angles to [010]", "r²SCAN": 13.3, "PBEsol": 12.9, "RPBE": 12.7, "r²SCAN with spin–orbit coupling": 13.3}, {"member": "(010), with the current along [100]", "r²SCAN": 11.6, "PBEsol": 11.2, "RPBE": 11.6, "r²SCAN with spin–orbit coupling": 11.7}, {"member": "(010), with the current at right angles to [100]", "r²SCAN": 15.3, "PBEsol": 14.3, "RPBE": 14.7, "r²SCAN with spin–orbit coupling": 15.4}, {"member": "(110), with the current along [1-11]", "r²SCAN": 14.7, "PBEsol": 14.0, "RPBE": 14.1, "r²SCAN with spin–orbit coupling": 14.9}, {"member": "(110), with the current at right angles to [1-11]", "r²SCAN": 14.9, "PBEsol": 14.2, "RPBE": 14.4, "r²SCAN with spin–orbit coupling": 15.1}, {"member": "(101), with the current along [11-1]", "r²SCAN": 16.5, "PBEsol": 15.9, "RPBE": 16.0, "r²SCAN with spin–orbit coupling": 16.6}, {"member": "(101), with the current at right angles to [11-1]", "r²SCAN": 14.3, "PBEsol": 13.6, "RPBE": 13.9, "r²SCAN with spin–orbit coupling": 14.3}, {"member": "(011), with the current along [100]", "r²SCAN": 11.2, "PBEsol": 10.8, "RPBE": 11.2, "r²SCAN with spin–orbit coupling": 11.3}, {"member": "(011), with the current at right angles to [100]", "r²SCAN": 17.6, "PBEsol": 17.4, "RPBE": 17.2, "r²SCAN with spin–orbit coupling": 17.7}, {"member": "(111), with the current along [1-10]", "r²SCAN": 14.9, "PBEsol": 14.3, "RPBE": 14.5, "r²SCAN with spin–orbit coupling": 15.1}, {"member": "(111), with the current at right angles to [1-10]", "r²SCAN": 16.9, "PBEsol": 16.6, "RPBE": 16.4, "r²SCAN with spin–orbit coupling": 17.0}], "agreement": {"margin": 0.1, "all methods": {"on_each_member's_sign": {"agree": 14, "disagree": 0}, "on_each_pair's_order": {"agree": 86, "disagree": 1, "too_close_to_tell": 4}}, "PBEsol against r²SCAN": {"on_each_member's_sign": {"agree": 14, "disagree": 0}, "on_each_pair's_order": {"agree": 87, "disagree": 0, "too_close_to_tell": 4}, "mean_difference": -0.534, "mean_absolute_difference_as_percent_of_the_mean_size": 3.8, "mean_absolute_difference_in_changes_between_members_as_percent_of_their_mean_size": 8.3}, "RPBE against r²SCAN": {"on_each_member's_sign": {"agree": 14, "disagree": 0}, "on_each_pair's_order": {"agree": 89, "disagree": 0, "too_close_to_tell": 2}, "mean_difference": -0.379, "mean_absolute_difference_as_percent_of_the_mean_size": 2.7, "mean_absolute_difference_in_changes_between_members_as_percent_of_their_mean_size": 8.0}, "r²SCAN with spin–orbit coupling against r²SCAN": {"on_each_member's_sign": {"agree": 14, "disagree": 0}, "on_each_pair's_order": {"agree": 88, "disagree": 0, "too_close_to_tell": 3}, "mean_difference": 0.118, "mean_absolute_difference_as_percent_of_the_mean_size": 0.8, "mean_absolute_difference_in_changes_between_members_as_percent_of_their_mean_size": 3.4}}}]}